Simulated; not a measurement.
{"title": "H• breaking the last Si–O back bond of (*O)SiF₃, from the O side, on amorphous SiO₂ with 4.1 F per nm² (after 1 HF), at site 2", "sort": "a radical's attack on the last back bond", "process": "chemical etching, by neutral molecules or atoms in a vacuum, with no ions, light or solvent", "equation": "(*O)SiF₃ + H(g) → *OH + SiF₃(g)", "notation": "A star marks an atom that is bound to the rest of the solid, a dot a dangling bond, and (g) one molecule or atom in the gas.", "surface": "amorphous SiO₂ with 4.1 F per nm². The surface had already been through (*O)₂SiF₂ + HF(g) → (*O)SiF₃ + *OH. Each earlier step gave the lowest such product that a search found, whatever its barrier. The values are those of this slab's site 2 alone, and a glass's other sites can differ widely, even with the same formula.", "molecules": ["H, hydrogen atom"], "series": [{"series": "A radical breaks one of a surface atom's bonds (the surface: amorphous SiO₂ with 4.1 F per nm²; the site: 2; the bond: to *O (a back bond); the atom's end groups: F₃; the atom's bonds to the solid: 1; the atom that the radical attacks: its neighbour; the earlier steps: 1 × HF)", "what_changes": "the etchant", "here": "H"}, {"series": "A radical breaks one of a surface atom's bonds (the etchant: H; the surface: amorphous SiO₂ with 4.1 F per nm²; the site: 2; the bond: to *O (a back bond); the atom's end groups: F₃; the atom's bonds to the solid: 1; the earlier steps: 1 × HF)", "what_changes": "the atom that the radical attacks", "here": "its neighbour"}, {"series": "A radical breaks one of a surface atom's bonds (the etchant: H; the atom's end groups: F₃; the atom's bonds to the solid: 1; the atom that the radical attacks: its neighbour; the earlier steps: 1 × HF; the kind of bond: one to the solid)", "what_changes": "the surface and its site", "here": "amorphous SiO₂ with 4.1 F per nm²; site 2; (*O)SiF₃; bond to *O (a back bond)"}, {"series": "A radical breaks one of a surface atom's bonds (the etchant: H; the surface: amorphous SiO₂ with 4.1 F per nm²; the site: 2; the atom's end groups at first: F₂; the atom that the radical attacks: its neighbour; the kind of bond: one to the solid; the earlier steps' gas: HF)", "what_changes": "the number of earlier steps on that atom", "here": "1, (*O)SiF₃, bond to *O (a back bond)"}], "method": {"slab": "The slab was cut from a glass that the learned potential PET-MAD-S 1.6 quenched from the melt, and that r²SCAN+rVV10 relaxed to zero stress. Its lower part is held, and the cut bonds there are capped with H or OH. That potential chose which silanols to condense, and annealed the top, and r²SCAN+rVV10 then chose among several forms. F took the place of every silanol's OH, and one Si bears two. For this record DFT relaxed all but the 34 held atoms of the slab's 97 (Si₂₉H₇O₅₄F₇), in a periodic cell of 12.05 by 12.04 Å at 91° (1.45 nm²) that is 25 Å high. The cell's sides and the held atoms' places were set beforehand, with our DFT code, another plane-wave PAW code.", "dft": "Plane-wave PAW DFT in VASP 6.6.1, with a cutoff of 500 eV, the Γ point alone, Gaussian smearing of 0.01 eV and a dipole correction. Each gas is one molecule in a box, at the same cutoff. The PAW datasets are VASP's F_GW_new, H_GW, O_GW_new and Si, whose projectors are applied in real space on slabs. Structures were converged on r²SCAN+rVV10's own forces, to 0.03 eV/Å unless a doubt says otherwise, by our optimiser, in which a learned potential only chooses the next point. Each energy is then a single point from a fresh start, with its total moment held at a whole number. Where a closed shell on a slab had orbitals that polarise easily, or a narrow gap, a start with opposed moments was tried too, and a triplet if that won, if the gap was narrow or, in r²SCAN+rVV10, if one atom had filled and empty levels close together. A molecule with a small gap was tried at other total moments. Other methods began from r²SCAN+rVV10's moments, and on a slab kept an open shell's total. The lowest state is given, and that search can miss a lower one. The values in HSE06-D3(BJ), rev-vdW-DF2 and RPBE are such single points on r²SCAN+rVV10's structures, and not those methods' own minima or saddles. RPBE has no dispersion term, so can put a state that dispersion binds, as it does a large adsorbed molecule, far too high. Short launches in RPBE start each run, seed its spins, and print the charges of r²SCAN+rVV10's orbitals, which they then hold still. Their energies and forces, of which VASP can warn, aren't used. HSE06's exact exchange is on VASP's coarser grid (PRECFOCK = Fast), which by an estimate puts about 1% of such cases off by 0.02 to 0.05 eV, or over 10% of a small value.", "search": "Paths were searched with the potential PET-MAD (PET-MAD-S 1.6, learned from r²SCAN without spin), with D3(BJ) added. From 1 choice of reacting atoms it relaxed 80 poses with the bonds half made, tried to climb from 16 of them to saddles, and drove the bonds from 10 other starts, and found 10 paths, repeats included. One of the lowest paths was then tried in DFT. A path, or another reaction altogether, may exist. Beside those counts, a second search from 40 new starts, with another learned potential, offered DFT no further path. Paths that begin after some other reaction were refused. The lowest product was also sought by a second search, from new starts. In a further try DFT led the etchant to the bond along 2 open lines, which PET-MAD had helped to choose. On a line, one of the etchant's atoms was held near points 0.2 Å apart while the rest relaxed roughly, and was then let go. Saddles were sought freely from the humps of any line that ended as asked. Of 2 starts, none gave the step's new bonds with no other change, and none took the etchant to another atom or bond.", "zero_point_terms": "They are harmonic, from the vibrations of 7 atoms at and around the reacting bonds, with all the others held. DFT's are from central differences of 0.03 Å, which soften the turning of an X–H, so that a free H₂'s or HF's reads up to about 200i cm⁻¹. "}, "known_errors": ["For five abstractions of H from silanes and germane by H or Br atoms in the gas, whose measured activation energies are 0.03 to 0.22 eV, r²SCAN+rVV10 and HSE06-D3(BJ) gave no barrier, and CCSD(T) on r²SCAN+rVV10's paths was 67% too low, so all missed our mark. The highest step of one atom's removal didn't predict the measured activation energies of eight whole etches of Si and SiO₂, and missed our mark. Three of those, all by halogens or their atoms, had a stage for which no path to a stable product was found, and the other five were off by 0.8 eV on average (about 80%). These checks, and any counts of repeated searches, are from calculations in our DFT code, another code. The quickest 26 of 28 steps that were searched afresh in both codes had the same sort of outcome, though in one a search found only a part of the path. Their r²SCAN+rVV10 barriers and other energies differed by a mean 0.018 eV (under 2%), and by at most 0.05 eV but for two reaction energies (0.13 and 0.28 eV), whose searches probably found different products. The other 2 weren't compared.", "In a random 44 steps with a whole barrier, a harder search from another seed moved that by a mean 0.04 eV (3%), and lowered no highest saddle by over 0.05 eV, but in two it found only a barrier 0.3 or 0.5 eV (5 or 48%) higher. Of eight with a partial or stray path, it lowered one by 1.05 eV (75% of those barriers' mean). Of 11 with no barrier, it gave a saddle in one. ", "Energies are electronic ones, extrapolated to no smearing, with no zero-point, thermal or entropy terms and no spin–orbit coupling. They hold for this slab and coverage, and the slab's size wasn't varied for this case.", "A surface that earlier steps prepared may not be in its lowest form. ", "So the lack of a path doesn't show that this step is hard."], "doubts": ["Semilocal DFT spreads an unpaired electron too widely, which usually lowers a radical's barriers, and can remove them."], "reacting_bonds": {"mechanism_searched": "The radical binds to O, and the bond parts. An attack on the bond's other atom is another step.", "where_the_product's_search_began": "directly", "bonds_to_form": ["O70–H98"], "bonds_to_break": ["Si72–O70"]}, "outcome": "No path for this step was found, so the barrier is unknown. The search ended thus: “The path has a hump, at which no saddle was found.” The product is the lowest that a separate search with the potential found, relaxed by DFT.", "values": [{"quantity": "barrier", "definition": "No path was found.", "eV": null}, {"quantity": "adsorption energy", "definition": "The energy of the adsorbed complex less that of the reactants apart. It's negative where the gas binds, before it reacts. Only places near the reacting sites were searched.", "eV": {"r²SCAN+rVV10": -0.05, "HSE06-D3(BJ)": -0.01, "rev-vdW-DF2": -0.04, "RPBE": 0.05}, "agreement": "The slab's 3 methods with dispersion agree on the sign, and span 0.04 eV. RPBE, without dispersion, has the opposite sign to r²SCAN+rVV10.", "zero_point_term_to_add_eV": {"r²SCAN+rVV10": 0.03}}, {"quantity": "reaction energy", "definition": "The energy of the products apart less that of the reactants apart. It's negative where the step releases energy.", "eV": {"r²SCAN+rVV10": 0.76, "HSE06-D3(BJ)": 0.71, "rev-vdW-DF2": 0.42, "RPBE": 0.02}, "agreement": "The slab's 3 methods with dispersion agree on the sign, and span 0.34 eV, or 45% of r²SCAN+rVV10's value.", "zero_point_term_to_add_eV": {"r²SCAN+rVV10": 0.21}}], "states": {"about": "All of these are r²SCAN+rVV10's, unless a key names another method. An atom's number is its place in the cell, and a bonded neighbour is any atom within about 1.3 times the sum of the covalent radii, which at a saddle can be a mere contact. Energies count from the surface before the step, with any arriving gas far away. Stiff vibrations are the harmonic ones above 1300 cm⁻¹, of the atoms around the reacting bonds alone. An atom's moment is that within its Voronoi cell. A slab's gap and edges are those of the whole thin slab at its k-points, surface states and underside included, so they aren't the material's own. Where a molecule has no bound empty level, its LUMO is a state of its box. The dipole is the whole cell's, and is positive where its positive end is on top. Bader's charges are from VASP's smooth valence density, in basins that critic2 found, and in tests lay up to 0.23 e from those of our DFT code (about 6% of Si's, and 10% of H's). ", "in_order": [{"state": "the surface before the step", "is": "a minimum", "lengths_Å": {"Si72–O70": 1.61}, "bonded_neighbours_Å": {"O70": "Si79 1.60, Si72 1.61", "Si72": "F96 1.56, F93 1.57, F92 1.57, O70 1.61"}, "bader_charges_e": {"O70": -1.61, "Si72": 3.29}, "gap_eV": {"r²SCAN+rVV10": 6.46, "HSE06-D3(BJ)": 7.62}, "band_edges_from_the_vacuum_eV": {"r²SCAN+rVV10": {"highest_filled": -8.87, "lowest_empty": -2.41}, "HSE06-D3(BJ)": {"highest_filled": -9.85, "lowest_empty": -2.23}}, "dipole_e_Å": -0.9, "angles_deg": {"Si72–O70–Si79": 138}}, {"state": "the arriving gas", "is": "an atom of H", "bonded_neighbours_Å": {"H98": "none"}, "bader_charges_e": {"H98": 0.0}, "moments_muB": {"molecule": 1.0, "H98": 1.0}}, {"state": "the adsorbed complex", "is": "a minimum off the path, the lowest that was found with the gas whole, which may lie at another site", "energy_eV": -0.05, "lengths_Å": {"H98–Si72": 3.09, "H98–O70": 2.88}, "bonded_neighbours_Å": {"O70": "Si79 1.60, Si72 1.61", "Si72": "F96 1.56, F93 1.57, F92 1.57, O70 1.61", "H98": "none"}, "bader_charges_e": {"O70": -1.62, "Si72": 3.29, "H98": 0.01}, "moments_muB": {"cell": 1.0, "H98": 0.97}, "gap_eV": {"r²SCAN+rVV10": 5.29, "HSE06-D3(BJ)": 6.61}, "dipole_e_Å": -0.89}, {"state": "the surface after the step", "is": "a minimum", "lengths_Å": {"O70–H98": 0.97}, "stiff_vibrations_per_cm": [3558], "bonded_neighbours_Å": {"O70": "H98 0.97, Si79 1.59", "H98": "O70 0.97"}, "bader_charges_e": {"O70": -1.48, "H98": 0.69}, "gap_eV": {"r²SCAN+rVV10": 6.42, "HSE06-D3(BJ)": 7.56}, "band_edges_from_the_vacuum_eV": {"r²SCAN+rVV10": {"highest_filled": -8.94, "lowest_empty": -2.52}, "HSE06-D3(BJ)": {"highest_filled": -9.9, "lowest_empty": -2.33}}, "dipole_e_Å": -1.02}, {"state": "the leaving gas", "is": "a molecule of SiF₃", "bonded_neighbours_Å": {"Si72": "F93 1.58, F96 1.58, F92 1.58"}, "bader_charges_e": {"Si72": 2.51}, "moments_muB": {"molecule": 1.0, "Si72": 0.77}, "homo_lumo_gap_eV": {"r²SCAN+rVV10": 3.09, "HSE06-D3(BJ)": 3.75}}]}, "structures": {"about": "Positions in Å of the reacting groups and the atoms that hold them, with the vacuum along +z. The minima and saddles are r²SCAN+rVV10's. The slab is periodic in its plane, so two bonded atoms may be printed a cell apart.", "the surface before the step": "O70 9.92 6.37 15.36; Si72 8.77 7.46 15.63; Si79 11.48 6.34 15.02; F92 8.74 8.49 14.44; F93 9.09 8.26 16.94; F96 7.38 6.79 15.80", "the surface after the step": "O70 9.67 7.03 14.90; Si79 11.19 6.57 14.85; H98 9.00 6.55 14.38"}, "notes_on_the_results": {"doubts": ["This is one patch of 1.5 nm² of one glass, whose sites differ from each other and from other patches'. It has strained small rings, and hollows about 5 Å deep. Its highest filled level lies at its back."]}, "run_times": ["search for the lowest product with the learned potential PET-MAD and D3(BJ), 2 runs (97 to 98 atoms): 252 to 598 s each on 16 vCPUs (AMD EPYC, Intel Xeon).", "r²SCAN+rVV10 relaxation in VASP, with the learned potential PET-MAD choosing the steps (95 atoms): 599 s on 16 vCPUs (AMD EPYC).", "r²SCAN+rVV10 single point in VASP, after a rough start in RPBE, 11 runs (94 to 98 atoms): 240 to 699 s each on 32 vCPUs (AMD EPYC, Intel Xeon).", "r²SCAN+rVV10 relaxation of a molecule in VASP, with the learned potential PET-MAD choosing the steps, 4 runs (1 to 4 atoms): 103 to 772 s each on 8 vCPUs (AMD EPYC).", "r²SCAN+rVV10 single point of a molecule in VASP, after a rough start in RPBE, 4 runs (1 to 4 atoms): 94 to 398 s each on 8 vCPUs (AMD EPYC, Intel Xeon).", "r²SCAN+rVV10 relaxation in VASP, with the learned potential PET-MAD choosing the steps, 10 runs (94 to 98 atoms): 199 to 633 s each on 32 vCPUs (AMD EPYC, Intel Xeon).", "relaxations with the learned potential PET-MAD and D3(BJ) (97 atoms): 411 s on 8 vCPUs (AMD EPYC).", "search for the step's paths with the learned potential PET-MAD and D3(BJ) (98 atoms): 1,494 s on 16 vCPUs (AMD EPYC).", "starts for a second search with the learned potential PET-MAD and D3(BJ) (98 atoms): 588 s on 8 vCPUs (AMD EPYC).", "searches for saddles and their ends with a learned potential, and not DFT (98 atoms): 119 s on one shared H100.", "r²SCAN+rVV10 search for saddles and their ends in VASP, with the learned potential PET-MAD choosing the steps (98 atoms): 28,305 s on 32 vCPUs (AMD EPYC).", "first guesses at the step's saddles with the learned potential PET-MAD and D3(BJ) (98 atoms): 524 s on 16 vCPUs (AMD EPYC).", "relaxations with a learned potential, and not DFT (94 atoms): 23 s on one shared H100.", "checks of the proposed structures with the learned potential PET-MAD and D3(BJ) (98 atoms): 39 s on 8 vCPUs (AMD EPYC).", "rev-vdW-DF2 single point of a molecule in VASP, after a rough start in RPBE, 2 runs (1 to 4 atoms): 72 to 278 s each on 8 vCPUs (AMD EPYC).", "RPBE single point of a molecule in VASP, after a rough start in RPBE, 2 runs (1 to 4 atoms): 32 to 124 s each on 8 vCPUs (AMD EPYC, Intel Xeon).", "HSE06-D3(BJ) single point of a molecule in VASP, after a rough start in RPBE, 2 runs (1 to 4 atoms): 55 to 286 s each on 8 vCPUs (AMD EPYC).", "rev-vdW-DF2 single point in VASP, after a rough start in RPBE, 3 runs (94 to 98 atoms): 137 to 524 s each on 16 vCPUs (AMD EPYC, Intel Xeon).", "RPBE single point in VASP, after a rough start in RPBE, 3 runs (94 to 98 atoms): 126 to 408 s each on 16 vCPUs (AMD EPYC, Intel Xeon).", "HSE06-D3(BJ) single point in VASP, after a rough start in RPBE, 3 runs (94 to 98 atoms): 239 to 1,194 s each on 32 vCPUs (AMD EPYC).", "r²SCAN+rVV10 force constants by finite differences in VASP, 3 runs (94 to 98 atoms): 1,388 to 3,651 s each on 32 vCPUs (AMD EPYC, Intel Xeon).", "r²SCAN+rVV10 force constants by finite differences in VASP, 2 runs (1 to 4 atoms): 307 to 1,974 s each on 8 vCPUs (AMD EPYC).", "search for open lines to the bond with the learned potential PET-MAD and D3(BJ) (98 atoms): 437 s on 16 vCPUs (AMD EPYC).", "r²SCAN+rVV10 search for a direct attack in VASP, with the learned potential PET-MAD choosing the steps, 2 runs (98 atoms): 3,406 to 5,981 s each on 32 vCPUs (AMD EPYC)."]}